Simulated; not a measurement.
{"material": "amorphous SiO₂/largely crystalline HfO₂ with an oxide layer of 75% Ti and 25% Pr", "family": "dipole layers between amorphous silica and largely crystalline hafnia", "design": {"dopant": "Ti", "codopant": "Pr", "share": 25}, "added_cations_1e14_per_cm2": {"Pr": 1.81, "Ti": 5.44}, "method": "Learned potentials made this structure. NEP89 quenched the two films, and PET-MAD relaxed them, and then, with every mass set to 25 u, melted the middle of the stack at 5000 K, held it at 3200 K for 4.5 ps, cooled it to 1400 K in 9 ps and then to 100 K, and relaxed it. r²SCAN in our DFT code at 500 eV (PAW, Γ point, dipole correction) then relaxed it for up to 12 steps, towards 0.12 eV/Å. Atoms tagged 0 stayed where the potentials put them, and those tagged 2 moved as one body. The undoped stacks' and crystalline oxides' values were calculated beforehand in our DFT code, with the same PAW files. A threshold shift is the vacuum step of a blank, which is the same stack with a layer of HfO₂, less this stack's. The learned potential is poor for open 4f shells, so it melted La in place of Pr, and only the DFT relaxation tells the two apart. There Pr is trivalent, with its 4f electrons held in the core, so their levels are left out of the gap.", "check_against_measurements": "This method missed its check: for six elements, differences between mean shifts were 0.32 V off, where 0.25 was allowed and predicting no change gives 0.44. That supports a large change's direction, and not its size. The other quantities are unchecked. No measured shift was compared for Pr. Measured with Ti alone, in other stacks: about +0.25 V for 1 nm of its oxide (Maeng et al., Applied Physics Letters 96, 082905, 2010).", "limits": "There is no silicon channel, gate metal or fixed charge, and the layer was put at the interface by hand. The potentials have no explicit long-range electrostatics. PET-MAD's energies favour large dipoles more than r²SCAN's do, so it probably exaggerates differences between layers. The slab's free faces can set its gap. The melt's height is fixed by an assumed volume for each oxide, which the added thickness mostly repeats.", "note": "This is one small glass. Its step scatters from glass to glass by 0.6 to 1.2 V, depending on the layer, so only the mean of many is a prediction. A state's shares are as our DFT code divides it among the atoms, and another division would give other shares.", "caution": "Some of these results are doubtful; see the notes after them.", "zero_of_the_shifts": "The blank only adds HfO₂ to HfO₂, which should shift nothing, yet its vacuum step lies 0.26 ± 0.05 V from that of the stack with no layer, for an unknown cause. So the zero of these shifts is unsure by about that much, and those from the blank were mostly more negative than the measured ones. This layer's mean shift is negative from the blank and positive from the stack with no layer, so the calculation doesn't show which way it moves a threshold.", "threshold_shift_of_all_cells_V": {"mean": -0.144, "standard_error": 0.068, "cells": 127, "mean_from_the_stack_with_no_layer": 0.122}, "r2SCAN": {"vacuum_step_hafnia_less_silica_eV": -1.116, "slab_gap_eV": 3.161, "highest_filled_state_shares": {"O": 0.95, "Si": 0.0, "Hf": 0.05, "Ti": 0.0, "Pr": 0.0}, "lowest_empty_state_shares": {"O": 0.21, "Si": 0.0, "Hf": 0.03, "Ti": 0.75, "Pr": 0.01}, "threshold_shift_V": 0.32, "largest_force_left_eV_per_angstrom": 0.102, "dopants": {"Pr": {"effective_coordination_number": 4.77, "oxygen_bond_angstrom": 2.398, "share_of_its_oxygens_on_Si": 0.44, "share_of_its_oxygens_on_Hf": 0.33}, "Ti": {"effective_coordination_number": 4.76, "oxygen_bond_angstrom": 1.898, "share_of_its_oxygens_on_Si": 0.22, "share_of_its_oxygens_on_Hf": 0.65}}, "Si_O_Si_bridges": 43, "oxygens_on_one_Si": 10, "O_O_bonds": 0}, "structure_from_the_learned_potentials": {"cell_angstrom": [10.5, 10.5, 29.0], "elements": "O Si O O Si O O O Si O O O Si Si O O Si O O Si Si Si O O O O O O O Si Si O O Si O Si Si O Si O O O O O O O Si O O Si O Si O Si O Si O O O Si O O O Si O O Si Si O O O O O O Hf O O Hf O Hf O Hf O O Hf O O O O O O Hf O O Hf Hf O O Hf O Hf O O O O O O Hf Hf Hf O Hf O Hf Hf O Hf O O O O Hf O O O Hf Hf O O Hf O O O Hf O O Hf O O O Hf O O O Ti O O O O O O O Ti Pr Ti O Ti O O O O O Ti O O Pr Ti", "tags": "11101001111001111000000001101101110011010000100011111010011010010000101122212222121121212211212111112211211111222112112211221221122212111222122111111111111111111111111", "positions_angstrom": [[0.131, 3.261, 16.025], [7.401, 7.75, 14.379], [5.896, 6.088, 9.165], [5.727, 4.44, 7.332], [2.788, 8.366, 10.765], [9.86, 3.636, 5.932], [4.069, 10.345, 7.671], [7.361, 7.661, 10.207], [8.122, 3.068, 13.249], [6.888, 3.81, 9.678], [2.473, 7.416, 12.07], [3.89, 1.062, 5.328], [5.192, 7.603, 6.116], [5.948, 0.766, 11.035], [0.975, 5.785, 10.656], [3.171, 5.812, 9.174], [1.656, 6.414, 9.294], [2.062, 2.992, 5.681], [9.553, 6.292, 6.09], [6.739, 4.906, 8.489], [4.602, 10.347, 6.125], [10.162, 10.208, 6.558], [0.714, 2.523, 7.868], [4.682, 3.587, 5.244], [3.867, 2.398, 7.587], [7.701, 7.889, 12.8], [8.909, 4.069, 14.212], [0.279, 1.008, 5.761], [9.03, 2.421, 9.277], [8.413, 8.566, 9.343], [3.622, 2.554, 5.967], [1.704, 8.025, 9.615], [2.145, 1.624, 12.469], [7.518, 8.695, 11.453], [6.201, 0.14, 6.293], [4.479, 6.776, 8.96], [10.295, 7.024, 14.731], [0.631, 1.227, 10.27], [4.22, 1.172, 8.613], [3.095, 1.397, 9.763], [7.399, 4.626, 5.356], [4.439, 8.884, 5.418], [8.222, 4.952, 7.803], [5.248, 6.187, 5.322], [5.573, 0.963, 9.45], [1.017, 6.368, 7.798], [5.783, 4.693, 5.739], [9.318, 7.638, 8.426], [7.624, 9.292, 14.916], [1.463, 6.1, 12.222], [2.588, 9.897, 11.29], [2.087, 1.009, 10.966], [6.045, 6.905, 14.606], [8.778, 4.847, 6.256], [6.277, 9.73, 11.55], [7.301, 9.563, 6.796], [8.658, 9.953, 6.017], [2.149, 4.829, 12.912], [0.25, 6.502, 13.264], [10.303, 7.266, 7.182], [7.354, 1.53, 11.076], [10.142, 0.188, 8.112], [4.367, 7.405, 7.486], [7.962, 2.853, 10.404], [7.586, 9.566, 8.398], [0.325, 8.695, 6.528], [10.347, 1.604, 8.879], [0.586, 2.57, 6.253], [8.533, 3.56, 11.753], [6.732, 8.081, 6.393], [8.872, 9.375, 10.722], [4.241, 7.97, 10.11], [8.802, 9.484, 21.742], [5.302, 6.761, 21.941], [1.803, 8.235, 23.327], [0.886, 8.52, 17.445], [3.544, 1.839, 23.75], [0.049, 0.399, 22.22], [5.295, 4.232, 21.744], [0.049, 5.648, 22.227], [9.923, 0.506, 15.924], [5.304, 8.234, 23.331], [3.581, 5.371, 20.098], [2.106, 2.72, 17.631], [7.05, 0.397, 22.228], [2.075, 7.563, 19.303], [7.048, 1.837, 23.756], [3.491, 2.846, 19.9], [0.052, 9.53, 23.694], [1.8, 6.76, 21.939], [7.07, 8.403, 20.003], [8.81, 4.121, 19.556], [1.799, 1.511, 21.935], [6.976, 0.393, 20.072], [8.796, 2.984, 23.332], [1.881, 9.561, 19.388], [3.531, 10.494, 20.155], [1.948, 5.361, 18.067], [7.069, 1.504, 18.127], [5.033, 5.185, 18.034], [1.797, 2.983, 23.328], [7.055, 9.53, 23.704], [6.26, 10.01, 17.823], [8.904, 5.555, 18.012], [3.552, 7.091, 23.75], [7.037, 2.967, 19.585], [7.055, 1.574, 15.97], [5.148, 3.832, 19.57], [0.035, 1.968, 17.582], [9.023, 4.512, 16.121], [0.049, 1.836, 23.752], [3.55, 5.648, 22.226], [8.801, 6.761, 21.94], [3.362, 1.252, 17.131], [1.893, 3.937, 19.551], [8.799, 1.514, 21.938], [0.376, 6.681, 18.204], [8.649, 3.057, 17.637], [3.554, 9.533, 23.702], [0.053, 7.088, 23.755], [0.064, 2.922, 19.411], [8.727, 9.666, 19.655], [5.307, 9.481, 21.746], [5.3, 1.51, 21.942], [7.135, 5.44, 20.056], [8.803, 8.234, 23.328], [7.049, 5.646, 22.229], [0.045, 5.471, 20.009], [3.968, 7.069, 16.658], [3.549, 0.397, 22.225], [7.04, 4.279, 23.705], [1.806, 9.482, 21.741], [1.377, 0.4, 17.848], [5.296, 2.985, 23.33], [6.516, 7.355, 17.002], [0.114, 10.252, 20.125], [5.32, 9.595, 19.639], [8.791, 4.233, 21.747], [7.054, 7.087, 23.756], [1.797, 4.232, 21.745], [7.352, 6.945, 18.74], [0.042, 4.279, 23.701], [3.545, 4.282, 23.702], [5.101, 2.185, 17.902], [8.251, 0.501, 15.087], [4.871, 1.254, 12.088], [9.198, 7.921, 18.758], [4.142, 1.958, 15.281], [0.332, 8.542, 14.854], [0.146, 6.073, 16.047], [8.918, 0.605, 18.262], [4.434, 4.514, 15.227], [3.57, 6.481, 18.545], [2.118, 3.28, 14.419], [5.724, 3.132, 15.273], [6.516, 3.141, 13.662], [5.052, 8.76, 16.839], [8.661, 6.851, 14.932], [4.828, 7.74, 19.063], [8.514, 1.492, 13.61], [3.724, 9.785, 17.832], [6.836, 4.474, 16.102], [0.851, 9.786, 16.122], [2.243, 0.295, 15.468], [4.897, 9.498, 15.312], [3.782, 0.006, 13.562], [5.382, 5.891, 16.071]]}, "structure_after_r2SCAN": {"cell_angstrom": [10.5, 10.5, 29.0], "elements": "O Si O O Si O O O Si O O O Si Si O O Si O O Si Si Si O O O O O O O Si Si O O Si O Si Si O Si O O O O O O O Si O O Si O Si O Si O Si O O O Si O O O Si O O Si Si O O O O O O Hf O O Hf O Hf O Hf O O Hf O O O O O O Hf O O Hf Hf O O Hf O Hf O O O O O O Hf Hf Hf O Hf O Hf Hf O Hf O O O O Hf O O O Hf Hf O O Hf O O O Hf O O Hf O O O Hf O O O Ti O O O O O O O Ti Pr Ti O Ti O O O O O Ti O O Pr Ti", "tags": "11101001111001111000000001101101110011010000100011111010011010010000101122212222121121212211212111112211211111222112112211221221122212111222122111111111111111111111111", "positions_angstrom": [[0.533, 3.465, 15.748], [7.771, 7.912, 14.386], [5.926, 6.123, 9.148], [5.727, 4.44, 7.332], [2.845, 8.418, 10.695], [9.86, 3.636, 5.932], [4.069, 10.345, 7.671], [7.41, 7.723, 10.287], [8.418, 3.159, 13.103], [6.874, 3.815, 9.673], [2.605, 7.457, 11.987], [3.89, 1.062, 5.328], [5.192, 7.603, 6.116], [6.028, 0.85, 10.99], [1.019, 5.823, 10.628], [3.188, 5.816, 9.173], [1.68, 6.44, 9.271], [2.062, 2.992, 5.681], [9.553, 6.292, 6.09], [6.739, 4.906, 8.489], [4.602, 10.347, 6.125], [10.162, 10.208, 6.558], [0.714, 2.523, 7.868], [4.682, 3.587, 5.244], [3.867, 2.398, 7.587], [8.07, 8.153, 12.816], [9.208, 4.205, 14.01], [0.279, 1.008, 5.761], [9.005, 2.421, 9.15], [8.429, 8.586, 9.339], [3.622, 2.554, 5.967], [1.752, 8.059, 9.56], [2.243, 1.649, 12.449], [7.637, 8.83, 11.466], [6.201, 0.14, 6.293], [4.479, 6.776, 8.96], [10.657, 7.205, 14.624], [0.63, 1.271, 10.284], [4.22, 1.172, 8.613], [3.096, 1.414, 9.745], [7.399, 4.626, 5.356], [4.439, 8.884, 5.418], [8.222, 4.952, 7.803], [5.248, 6.187, 5.322], [5.6, 0.98, 9.415], [1.017, 6.368, 7.798], [5.783, 4.693, 5.739], [9.318, 7.638, 8.426], [8.049, 9.431, 14.959], [1.623, 6.132, 12.146], [2.638, 9.935, 11.253], [2.102, 1.047, 10.957], [6.428, 7.007, 14.44], [8.778, 4.847, 6.256], [6.343, 9.823, 11.585], [7.301, 9.563, 6.796], [8.658, 9.953, 6.017], [2.381, 4.903, 12.795], [0.443, 6.597, 13.167], [10.303, 7.266, 7.182], [7.45, 1.569, 11.026], [10.142, 0.188, 8.112], [4.367, 7.405, 7.486], [8.016, 2.89, 10.324], [7.586, 9.566, 8.398], [0.325, 8.695, 6.528], [10.347, 1.604, 8.879], [0.586, 2.57, 6.253], [8.722, 3.626, 11.578], [6.732, 8.081, 6.393], [8.925, 9.49, 10.631], [4.291, 8.023, 10.048], [9.313, 9.647, 21.488], [5.814, 6.925, 21.687], [2.314, 8.399, 23.073], [1.374, 8.726, 17.28], [4.055, 2.003, 23.497], [0.56, 0.562, 21.967], [5.807, 4.395, 21.491], [0.56, 5.811, 21.974], [10.399, 0.726, 15.707], [5.816, 8.398, 23.078], [4.078, 5.523, 19.858], [2.547, 2.932, 17.231], [7.561, 0.561, 21.974], [2.559, 7.735, 19.083], [7.559, 2.0, 23.502], [3.995, 3.001, 19.497], [0.564, 9.694, 23.44], [2.311, 6.924, 21.685], [7.567, 8.583, 19.721], [9.289, 4.298, 19.317], [2.31, 1.675, 21.681], [7.488, 0.565, 19.823], [9.308, 3.147, 23.078], [2.382, 9.745, 19.137], [4.042, 10.692, 19.89], [2.438, 5.545, 17.844], [7.554, 1.678, 17.91], [5.572, 5.435, 17.834], [2.308, 3.146, 23.074], [7.567, 9.694, 23.45], [6.636, 10.271, 17.579], [9.356, 5.728, 17.797], [4.063, 7.254, 23.497], [7.514, 3.144, 19.36], [7.575, 1.735, 15.772], [5.658, 4.049, 19.317], [0.492, 2.172, 17.321], [9.415, 4.7, 15.89], [0.56, 2.0, 23.498], [4.061, 5.811, 21.972], [9.312, 6.925, 21.686], [3.838, 1.454, 16.94], [2.386, 4.124, 19.3], [9.31, 1.678, 21.685], [0.842, 6.858, 17.991], [9.114, 3.242, 17.415], [4.066, 9.697, 23.449], [0.565, 7.252, 23.501], [0.563, 3.125, 19.149], [9.239, 9.832, 19.402], [5.819, 9.645, 21.492], [5.811, 1.674, 21.688], [7.619, 5.62, 19.821], [9.314, 8.398, 23.075], [7.56, 5.81, 21.975], [0.534, 5.656, 19.77], [4.39, 7.238, 16.471], [4.06, 0.561, 21.971], [7.551, 4.443, 23.452], [2.317, 9.646, 21.488], [1.845, 0.628, 17.663], [5.808, 3.149, 23.077], [6.962, 7.593, 16.764], [0.616, 10.426, 19.882], [5.822, 9.764, 19.401], [9.302, 4.397, 21.494], [7.565, 7.251, 23.503], [2.308, 4.396, 21.491], [7.822, 7.112, 18.471], [0.553, 4.443, 23.448], [4.056, 4.446, 23.449], [5.637, 2.506, 17.49], [8.716, 0.635, 14.903], [4.97, 1.435, 12.002], [9.668, 8.102, 18.477], [4.545, 2.032, 15.074], [0.714, 8.72, 14.687], [0.602, 6.27, 15.899], [9.395, 0.781, 18.018], [4.817, 4.604, 15.136], [4.025, 6.692, 18.32], [2.503, 3.327, 14.311], [6.102, 3.198, 15.213], [6.836, 3.185, 13.57], [5.466, 8.922, 16.588], [9.036, 6.993, 14.91], [5.286, 7.94, 18.843], [8.908, 1.601, 13.399], [4.127, 9.947, 17.553], [7.247, 4.633, 15.926], [1.274, 9.967, 15.951], [2.654, 0.452, 15.29], [5.305, 9.576, 15.019], [3.996, 0.027, 13.388], [5.794, 5.981, 15.878]]}, "notes_on_the_results": {"known_limit": "Where our DFT code holds a lanthanide's 4f shell in the core, it uses pslibrary's PAW files with an added f projector. That projector was set by agreement with VASP, so a repeat in VASP isn't wholly independent. "}, "run_times": ["melt and quench of 2 cells with the learned potential PET-MAD, 64 runs (167 atoms): 2,218 to 6,392 s each on 4 vCPUs (AMD EPYC, Intel Xeon).", "r²SCAN relaxation in our DFT code, 128 runs (167 atoms): 130 to 1,013 s each on 16 vCPUs (AMD EPYC, Intel Xeon).", "HSE06 single point in our DFT code, 4 runs (167 atoms): 500 to 757 s each on 16 vCPUs (AMD EPYC)."]}